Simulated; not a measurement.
{"formula": "MgTiNi2", "space_group": "P4/mmm", "property": "optical response and colour of a metal", "method": {"name": "r²SCAN", "program": "dft", "known_error": "In our tests on 21 metals, its reflectance near 633 nm missed the measured one by 4 percentage points in the median, but by 19 to 28 in copper, TiN and AuAl₂, and in an earlier test by 38 in VN."}, "notes": ["The spectrum is that of independent particles, without local fields or spin–orbit coupling. The free electrons' damping isn't calculated, but taken as 0.1 eV. The transitions between bands are smeared by 0.1 eV, and their lifetimes, which would smooth peaks and dips, are left out.", "A reflectance is a flat surface's at normal incidence, and the colour is that of its mirror reflection in daylight. They and ε are means over polarisations. The film is free-standing and has that mean ε, and the sunlight is AM1.5G. The sphere is far smaller than the wavelength, and a value for a range is a mean over photon energy. The dip is the lowest clear local minimum from 390 to 750 nm, and its place is only rough.", "The lowest plasmon is taken as the first energy at which ε₁ rises through zero with an ε₂ under 2, or under 5 if that zero is sharp. The strongest peak of energy loss can lie far higher. Over 8 eV ε₁ often grazes zero, so the plasmon can be many eV wide, and another zero could have counted. Its energy hasn't been tested against measurement."], "caution": "The crystal's structure or ground state is in some doubt; see the notes after the results.", "structure": {"cell": {"a": 2.988, "c": 6.196}, "sites": [["Mg", "1a", 0, 0, 0], ["Ti", "1b", 0, 0, 0.5], ["Ni", "2h", 0.5, 0.5, 0.282]], "relaxed_in": "r²SCAN", "starting_structure": "a calculated one from the Alexandria database"}, "values": {"unscreened_plasma_energy_of_free_electrons_eV": 5.32, "polarisation_of_plasmon_and_onset": "none, as they are those of the mean ε", "lowest_plasmon_eV": 14.02, "interband_onset_eV": null, "reflectance_percent": {"450 nm": 47, "550 nm": 45, "633 nm": 42, "650 nm": 42}, "permittivity_at_633_nm": {"ε1": 4.8, "ε2": 13}, "dip_in_reflectance": {"wavelength_nm": 670, "reflectance_percent": 42}, "interband_ε2": {"0.5 eV": 36, "0.75 eV": 27, "1 eV": 21, "1.25 eV": 17, "1.5 eV": 13, "2 eV": 13, "3 eV": 15, "5 eV": 6.1}, "colour_CIELAB": {"L*": 73, "a*": -1, "b*": -2, "C*": 2}, "sunlight_absorbed_by_an_opaque_piece_percent": 44, "daylight_through_a_10_nm_film_percent": 29, "width_of_hyperbolic_range_eV": 0.0, "absorption_of_a_small_sphere_in_water_um2_per_um3": {"400 to 700 nm": 13, "700 to 1350 nm": 8.4}, "mean_interband_ε2_from_800_to_2500_nm": 22}, "ground_state": {"method": "r²SCAN", "program": "dft", "energy_above_hull_meV_per_atom": 38, "magnetic_order": "none"}, "notes_on_the_results": {"notes": ["The mean ε₁ first rises through zero at 1.70 eV, but with an ε₂ of 12 that is too damped to count as a plasmon. The lowest zero that is sharp, or has little loss, is the plasmon at 14.02 eV.", "Up to 8 eV, the mean ε₂ of the transitions between bands has a local peak of 21 at 3.4 eV. It is already over 1 at 0.3 eV, the lowest energy that is looked at, so no onset is given. A clear window, in which it stays under 1 just above the plasmon, is looked for only where the plasmon lies under 5 eV.", "Between 0.5 and 5 eV, a small sphere of it in water absorbs with its most prominent peak at 1.72 eV, where its cross-section for each volume is 14 μm² per μm³ and ε is −0.27 + 12i for the polarisation that absorbs most. By 5 eV that cross-section has risen further, to 75. The sphere's plasmon needs ε₁ near −3.5 and a small ε₂.", "From 1.60 eV to 1.72 eV, ε₁ is negative for one polarisation and positive for another, and that is the widest of several such stretches. But to count as hyperbolic it has to be larger in size than ε₂ in both, and no such range is 0.05 eV wide. Within that stretch it comes nearest at 1.68 eV, where ε is −1.6 + 13i across c and 1.4 + 12i along c.", "The remaining notes are on the crystal's structure and ground state.", "Learned potentials relaxed some other structures of this formula and put them higher, and DFT didn't calculate them, so one may still be lower."]}, "run_times": {"this_property": ["r²SCAN single point with independent-particle optics (4 atoms, 1,000 k-points, 64 bands, k·p interpolation between the k-points): 46 s on 4 vCPUs (AMD EPYC)."]}}